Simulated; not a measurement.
{"material": "AlN with Ca on 16.7% of the cation sites and Ti on 16.7% of the cation sites, as a (0001) film at -2% biaxial strain", "series": ["AlN with 8 X on cation sites and 8 Ti on cation sites, in a cell of 48 formula units, as a film at -2% strain: the element X changes", "AlN with n Ca on cation sites and n Ti on cation sites, in a cell of 48 formula units, as a film at -2% strain: the number n changes", "AlN with 8 Ca on cation sites and 8 Ti on cation sites, in a cell of 48 formula units, as a film: the strain changes", "AlN with 8 Ca on cation sites and 8 X on cation sites, in a cell of 48 formula units, as a film at -2% strain: the element X changes"], "method": "Plane-wave PAW DFT in our DFT code, with static nuclei, in a neutral periodic cell of 48 formula units, Al32Ca8Ti8N48. Structures were searched with the learned potential PET-MAD, which also proposed the steps, and relaxed on r²SCAN+rVV10's forces at the k-point (¼, ¼, ¼). Values in r²SCAN, PBEsol and LDA are each relaxed again in that functional, on its own lattice, and HSE06's are single points on the r²SCAN+rVV10 structures. Energies, gaps and charges are taken on four k-points that include Γ, after a search for lower electronic states, which also tries spin in the main method, and in the others if the gap is narrow. A gap is between the last filled and the first empty level there, a defect's included. The smooth cutoff is centred at 570 eV, or 510 eV in HSE06. The film is a bulk cell with no surfaces, whose plane is held at this strain from the same composition's stress-free wurtzite phase (positive is tensile). Its height is free. The cations are in one fixed quasi-random arrangement. Coordinations are Hoppe's effective ones, with their weighted bond lengths. The dopants' and vacancies' sites aren't searched again in the reversed state, so it can differ in energy. Uniform reversal is a climbing elastic band on which the columns of atoms along c are held in step. The atoms are otherwise free. A barrier is its top over the starting state. That top wasn't tested for a second unstable direction, so a lower way may lie beside it. The polarisation is half the charge that a reversal moves along c, by Berry phases. Those phases, and the images' and the reversed state's energies, are at (¼, ¼, ¼). The steepest slope is the field along c at which the band's own path would run downhill throughout. Nothing is relaxed in a field, so it only estimates the intrinsic coercive field. Real films switch by nuclei and moving walls, at lower fields. The free path holds no atoms, and its barrier depends on the cell's size. It was searched with PET-MAD, on which its way between the saddles rests. The other methods have only the saddle that is highest in the main one.", "known_errors": ["The checks against measurements give mean differences, for r²SCAN+rVV10 unless another method is named. Our marks were set beforehand. A value's is in brackets, and changes between compositions or stresses have to be within 50% of their size, with 80% going the right way.", "The polarisation, against the remanent one of AlScN, AlBN, AlYN, AlGdN, GaScN and ZnMgO films: 7% off on 15 values (mark 10%); the changes are 37% off; 6 of 6 go the right way. This met our marks.", "The steepest slope of a uniform reversal's energy against its polarisation, in stress-free cells, against alloy films' coercive fields: 4.0 times as large on 9 values (mark 50%). This missed our marks. In clamped AlScN it's 6 times. Films switch by nuclei and moving walls.", "That slope's relative changes, against those of coercive fields: the changes are 39% off; 12 of 14 go the right way. This met our marks.", "Barriers have no measured values. Other dopants weren't checked, nor the effects of vacancies.", "VASP's r²SCAN+rVV10 differs by 1% on 6 barriers (of 228 meV per formula unit on average).", "In undoped crystals, on 24 barriers (of 409 meV per formula unit on average), the differences from the RPA are 3% for r²SCAN+rVV10, 4% for r²SCAN, 8% for PBEsol, 4% for LDA and 2% for HSE06.", "The free path is searched twice, the second time harder, and the lower sound one is kept. ", "Our DFT code warns that the Berry phases' mesh is coarse, but 2×2×4 k-points changed 7 polarisations by 0.2% at most.", "Another quasi-random arrangement of the dopants changed 12 uniform barriers by 4% on average, and 19 meV per formula unit at most."], "starting_state": {"r²SCAN+rVV10": {"a_A": 3.185, "c_A": 5.191, "c_over_a": 1.63, "mean_u": 0.3799, "least_and_most_buckling_of_a_column_A": [0.24, 0.78], "volume_per_cation_site_A3": 22.8, "by_element": {"Al": {"coordination": 3.9, "bond_A": 1.888, "bader_charge_e": 2.49}, "Ca": {"coordination": 4.0, "bond_A": 2.252, "bader_charge_e": 1.43}, "Ti": {"coordination": 3.9, "bond_A": 1.912, "bader_charge_e": 2.01}, "N": {"coordination": 3.5, "bond_A": 1.903, "bader_charge_e": -2.23}}, "mean_stress_in_the_plane_GPa": -6.7}, "gap_eV": {"r²SCAN+rVV10": 1.6, "HSE06": 2.46}}, "uniform_reversal": {"by the layered hexagonal structure": {"motion": "Each buckled layer flattens, and buckles the other way.", "barrier_meV_per_formula_unit": {"r²SCAN+rVV10": 479.7, "r²SCAN": 485.9, "PBEsol": 430.3, "LDA": 432.1, "HSE06": 479.6}, "polarisation_uC_per_cm2": {"r²SCAN+rVV10": 129.1, "r²SCAN": 128.7, "PBEsol": 128.4, "LDA": 130.2}, "steepest_slope_as_a_field_there_and_back_MV_per_cm": {"r²SCAN+rVV10": [40.8, 40.3], "r²SCAN": [40.4, 40.0], "PBEsol": [38.7, 37.5], "LDA": [39.7, 38.0]}, "reversed_state's_energy_meV_per_formula_unit": {"r²SCAN+rVV10": -6.0, "r²SCAN": -5.1, "PBEsol": -5.2, "LDA": -6.0}, "r²SCAN+rVV10": {"anions'_mean_travel_against_the_cations_A": 1.242, "effective_charge_of_an_anion_over_that_travel_e": -2.96, "images": {"charge_switched_uC_per_cm2": [0.0, 3.4, 12.5, 30.5, 58.7, 91.6, 127.0, 164.4, 199.2, 227.5, 245.2, 254.6, 258.1], "energy_meV_per_formula_unit": [0.0, 14.1, 66.7, 166.7, 308.7, 431.5, 479.1, 427.2, 298.0, 159.4, 61.8, 8.4, -6.0], "largest_force_left_eV_per_A": 0.07}}, "top": {"r²SCAN+rVV10": {"a_A": 3.185, "c_A": 4.655, "c_over_a": 1.462, "mean_u": 0.4989, "least_and_most_buckling_of_a_column_A": [-0.01, 0.05], "volume_per_cation_site_A3": 20.45, "by_element": {"Al": {"coordination": 3.3, "bond_A": 1.809, "bader_charge_e": 2.51}, "Ca": {"coordination": 4.4, "bond_A": 2.171, "bader_charge_e": 1.36}, "Ti": {"coordination": 3.6, "bond_A": 1.876, "bader_charge_e": 2.02}, "N": {"coordination": 3.1, "bond_A": 1.838, "bader_charge_e": -2.23}}, "mean_stress_in_the_plane_GPa": -37.7}, "gap_eV": {"r²SCAN+rVV10": 0.95, "HSE06": 1.71}}}}, "lowest_free_path_found": {"search": "PET-MAD relaxed 10 paths, towards 1 reversed state. The one that was kept, by its r²SCAN+rVV10 top, began as the route by the layered hexagonal structure, taken by single columns. It has 19 high summits in PET-MAD, of which r²SCAN+rVV10 refined 1.", "barrier_meV_per_formula_unit": {"r²SCAN+rVV10": 62.3, "r²SCAN": 58.9, "PBEsol": 61.5, "LDA": 63.4, "HSE06": 58.1}, "r²SCAN+rVV10": {"barrier_eV_per_cell": 2.99, "barrier_over_the_lowest_uniform_one": 0.13, "columns_at_the_top": {"under a fifth of the way": 11, "on their way": 1, "over four fifths of the way": 12}}, "top": {"r²SCAN+rVV10": {"a_A": 3.185, "c_A": 5.258, "c_over_a": 1.651, "mean_u": 0.5035, "least_and_most_buckling_of_a_column_A": [-0.77, 0.84], "volume_per_cation_site_A3": 23.09, "by_element": {"Al": {"coordination": 3.9, "bond_A": 1.879, "bader_charge_e": 2.49}, "Ca": {"coordination": 4.2, "bond_A": 2.282, "bader_charge_e": 1.43}, "Ti": {"coordination": 3.8, "bond_A": 1.911, "bader_charge_e": 2.02}, "N": {"coordination": 3.4, "bond_A": 1.895, "bader_charge_e": -2.24}}, "mean_stress_in_the_plane_GPa": -7.6}, "gap_eV": {"r²SCAN+rVV10": 1.79, "HSE06": 2.71}}}, "changes": {"from": "AlN with Ca on 16.7% of the cation sites and Ti on 16.7% of the cation sites, as a (0001) film at 0% biaxial strain", "the barrier to uniform reversal by the layered hexagonal structure, in meV per formula unit": {"r²SCAN+rVV10": 145.0, "r²SCAN": 142.2, "PBEsol": 140.7, "LDA": 146.2, "HSE06": 142.6, "methods_agree_on_the_sign": "yes"}, "the barrier on the lowest free path found, in meV per formula unit": {"r²SCAN+rVV10": 10.3, "r²SCAN": 9.0, "PBEsol": 11.6, "LDA": 12.1, "HSE06": 9.4, "methods_agree_on_the_sign": "yes"}, "the polarisation that reverses by the layered hexagonal structure, in μC/cm²": {"r²SCAN+rVV10": 10.3, "r²SCAN": 9.9, "PBEsol": 10.7, "LDA": 11.2, "methods_agree_on_the_sign": "yes"}}, "r²SCAN+rVV10_structure_at_the_top_by_the_layered_hexagonal_structure": {"cell_A": [[9.555, 0.0, 0.0], [0.0, 11.033, 0.0], [0.0, 0.0, 9.311]], "fractional_positions": {"Al": "0.0147 0.0198 0.9836; 0.1711 0.2553 0.9823; 0.0031 0.1652 0.2330; 0.9990 0.0047 0.4547; 0.1660 0.2543 0.4567; 0.0017 0.1726 0.7043; 0.1526 0.4236 0.7086; 0.9798 0.6795 0.2234; 0.1710 0.9191 0.2169; 0.9887 0.5036 0.4636; 0.9777 0.6675 0.7131; 0.1616 0.9153 0.7257; 0.3357 0.1559 0.2287; 0.4955 0.4056 0.2302; 0.4934 0.2492 0.4916; 0.3241 0.5084 0.9540; 0.5079 0.7206 0.9495; 0.5219 0.9113 0.2337; 0.5202 0.7374 0.4915; 0.5315 0.9002 0.7145; 0.8454 0.2478 0.9620; 0.6605 0.1717 0.2477; 0.6827 0.0001 0.4711; 0.8349 0.2460 0.4748; 0.6694 0.1656 0.6991; 0.8446 0.4074 0.7130; 0.6623 0.4708 0.9620; 0.8361 0.9312 0.1979; 0.6713 0.4911 0.4813; 0.8191 0.7621 0.4756; 0.6895 0.6537 0.7250; 0.8501 0.9300 0.7368", "Ca": "0.1680 0.4247 0.2184; 0.3633 0.9753 0.9717; 0.3506 0.9846 0.4746; 0.3108 0.1410 0.7167; 0.4930 0.4235 0.7189; 0.3248 0.7025 0.7189; 0.6585 0.0276 0.9693; 0.7953 0.7713 0.9637", "Ti": "0.9942 0.5037 0.9706; 0.1503 0.7523 0.9754; 0.1494 0.7510 0.4664; 0.4896 0.2544 0.9518; 0.3388 0.6758 0.2237; 0.3276 0.5071 0.4833; 0.8292 0.4067 0.2237; 0.6681 0.6548 0.2188", "N": "0.0059 0.0025 0.2222; 0.1692 0.2349 0.2255; 0.0006 0.1687 0.4632; 0.1535 0.4247 0.4652; 0.0166 0.0132 0.7149; 0.1461 0.2680 0.7114; 0.0091 0.1794 0.9735; 0.1666 0.4223 0.9640; 0.9713 0.5185 0.2058; 0.1519 0.7497 0.2197; 0.9780 0.6655 0.4609; 0.1472 0.9084 0.4537; 0.9917 0.5062 0.7257; 0.1196 0.7619 0.7204; 0.9883 0.6673 0.9742; 0.1535 0.9131 0.9884; 0.3475 0.9857 0.2236; 0.4952 0.2457 0.2204; 0.3302 0.1792 0.4610; 0.5000 0.4157 0.4704; 0.3461 0.9372 0.7222; 0.5054 0.2338 0.7259; 0.3269 0.1685 0.9838; 0.4806 0.4233 0.9765; 0.3603 0.5170 0.2418; 0.5102 0.7466 0.2296; 0.3359 0.6837 0.4609; 0.5454 0.8933 0.4646; 0.3033 0.5136 0.6907; 0.5374 0.7358 0.7123; 0.3283 0.6698 0.9836; 0.5496 0.8687 0.9819; 0.6738 0.0103 0.2330; 0.8347 0.2392 0.2294; 0.6639 0.1702 0.4701; 0.8363 0.4098 0.4609; 0.6795 0.0039 0.7068; 0.8340 0.2463 0.7076; 0.6686 0.2178 0.9764; 0.8361 0.4098 0.9758; 0.6617 0.4789 0.2306; 0.8205 0.7661 0.2230; 0.6759 0.6512 0.4495; 0.8448 0.9222 0.4729; 0.6948 0.4966 0.7116; 0.8265 0.7610 0.7059; 0.6515 0.6261 0.9921; 0.8555 0.9509 0.9610"}}, "run_times": ["one route's r²SCAN+rVV10 relaxations and elastic bands in our DFT code, with starts and steps from PET-MAD (96 atoms): 1,176 s on 8 vCPUs (AMD EPYC 9755).", "a search for paths with PET-MAD, and its r²SCAN+rVV10 saddles in our DFT code, 2 runs (96 atoms): 2,794 to 6,719 s each on 16 vCPUs (AMD EPYC 9755).", "r²SCAN+rVV10 single points in our DFT code, with a search for lower electronic states and Bader charges (96 atoms): 726 s on 8 vCPUs (AMD EPYC 9755).", "the phases, bands and saddle relaxed again in r²SCAN, in our DFT code, with steps from PET-MAD (96 atoms): 552 s on 8 vCPUs (AMD EPYC 9755).", "r²SCAN single points in our DFT code, with a search for lower electronic states (96 atoms): 277 s on 8 vCPUs (AMD EPYC 9755).", "the phases, bands and saddle relaxed again in PBEsol, in our DFT code, with steps from PET-MAD (96 atoms): 503 s on 8 vCPUs (AMD EPYC 9755).", "PBEsol single points in our DFT code, with a search for lower electronic states (96 atoms): 234 s on 8 vCPUs (AMD EPYC 9755).", "the phases, bands and saddle relaxed again in LDA, in our DFT code, with steps from PET-MAD (96 atoms): 526 s on 8 vCPUs (AMD EPYC 9755).", "LDA single points in our DFT code, with a search for lower electronic states (96 atoms): 237 s on 8 vCPUs (AMD EPYC 9755).", "HSE06 single points in our DFT code, with a search for lower electronic states (96 atoms): 56 s on one H100.", "r²SCAN+rVV10 single points in our DFT code, with a search for lower electronic states and Berry phases (96 atoms): 561 s on 8 vCPUs (AMD EPYC 9755).", "r²SCAN single points in our DFT code, with a search for lower electronic states and Berry phases (96 atoms): 536 s on 8 vCPUs (AMD EPYC 9755).", "PBEsol single points in our DFT code, with a search for lower electronic states and Berry phases (96 atoms): 129 s on 8 vCPUs (AMD EPYC 9755).", "LDA single points in our DFT code, with a search for lower electronic states and Berry phases (96 atoms): 101 s on 8 vCPUs (AMD EPYC 9755)."]}